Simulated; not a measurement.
{"formula": "Ca2Sc2Ge2O", "space_group": "I4/mmm", "property": "relaxed structure and formation energy", "method": {"name": "r²SCAN", "program": "dft", "known_error": "On alloys and other crystals with few anions or none in our tests, it missed measured formation enthalpies by 0.05 eV per atom and volumes by 1.5% on average. Its competing phases and elements may have used one too. Put on one zero, their energies agreed within 0.13 meV per atom in nine of ten, but about one magnetic run in fifty ended in another state."}, "notes": ["A learned potential took the relaxation's first steps, and DFT finished it. No distortion of lower symmetry was looked for, except any that an order of spins or orbitals brings, so the crystal may be unstable against one.", "The hull is built from a list of measured and predicted phases of these elements, in the same method. Most of those were relaxed by a learned potential and then loosely by DFT, which in a few left the potential's cell as it was.", "In our tests the cohesive energies of 22 transition metals missed by 0.4 eV per atom on average, and a compound carries its elements' errors in proportion.", "The states at the Fermi level are averaged over about 0.1 eV.", "Our list of phases has no other structure of this formula, so none was compared."], "caution": "Some of these results are doubtful; see the notes after them.", "structure": {"cell": {"a": 4.316, "c": 15.479}, "sites": [["Ca", "4e", 0, 0, 0.172], ["Sc", "4c", 0, 0.5, 0], ["Ge", "4e", 0, 0, 0.375], ["O", "2a", 0, 0, 0]], "relaxed_in": "r²SCAN", "before_relaxation": {"source": "a guess, made by putting other elements into another crystal's structure, and relaxing or resizing it with learned potentials", "space_group": "I4/mmm", "cell": {"a": 4.343, "c": 15.379}, "sites": [["Ca", "4e", 0, 0, 0.1711], ["Sc", "4c", 0, 0.5, 0], ["Ge", "4e", 0, 0, 0.3764], ["O", "2a", 0, 0, 0]]}}, "values": {"formation_energy_eV_per_atom": -1.622, "energy_above_hull_meV_per_atom": 0, "cohesive_energy_eV_per_atom": 4.88, "band_gap_eV": 0.0, "states_at_fermi_level_per_eV_per_atom": 0.1, "unenhanced_sommerfeld_coefficient_mJ_per_K2_per_mol_of_atoms": 0.23, "density_g_per_cm3": 3.82, "volume_Å3_per_atom": 20.6, "magnetic_order": "none", "dimensions_of_bonding": 3, "is_polar": false, "nearest_neighbours_Å": {"Sc–O": 2.16, "Ca–O": 2.66, "Sc–Ge": 2.9}, "neighbours": {"Ca": "1 O at 2.66 Å and 5 Ge at 3.14 Å", "Sc": "2 O at 2.16 Å (180° apart), 4 Ge at 2.90 Å and 4 Sc at 3.05 Å", "Ge": "4 Sc at 2.90 Å and 5 Ca at 3.14 Å", "O": "4 Sc at 2.16 Å and 2 Ca at 2.66 Å [OSc₄Ca₂ octahedron, uneven bonds]"}, "shortest_distances_of_other_pairs_Å": {"Ca–Sc": 3.43, "Ge–Ge": 3.87, "Ca–Ca": 3.89}, "lowest_mixture_of_other_formulas": [{"formula": "Ca3GeO", "space_group": "Imma", "share_of_atoms": 0.419, "formation_energy_eV_per_atom": -1.743, "structure_is_from": "the Materials Project"}, {"formula": "Sc5Ge3O", "space_group": "P6_3/mcm", "share_of_atoms": 0.419, "formation_energy_eV_per_atom": -1.495, "structure_is_by_analogy": true}, {"formula": "Ca2Sc3Ge4", "space_group": "Pnma", "share_of_atoms": 0.14, "formation_energy_eV_per_atom": -0.885, "structure_is_by_analogy": true}, {"formula": "CaSc2O4", "space_group": "Pnma", "share_of_atoms": 0.022, "formation_energy_eV_per_atom": -3.692, "structure_is_from": "the Materials Project"}], "energy_above_that_mixture_meV_per_atom": -60}, "notes_on_the_results": {"notes": ["The formation energy is relative to fcc Ca, hcp Sc (ferromagnetic in r²SCAN, unlike the real metal; the moments lower it by about 40 meV per atom), diamond Ge and O₂ molecules.", "The relaxed crystal is itself among the listed phases, one built by analogy with a form of Sr₂Sc₂Ge₂O.", "No moments survive from a start with parallel spins.", "It has no gap, as the valence and conduction bands overlap, by at least 0.26 eV.", "Its bands, in r²SCAN, touch or overlap only slightly, and that functional can close a real gap."]}, "run_times": {"relaxation_and_ground_state": ["The learned potential PET-MAD, first guess at the structure, which DFT may not use (7 atoms): 9 s on 4 vCPUs (Intel Xeon).", "r²SCAN single point, 4 runs (7 atoms): from 6 s (243 k-points, light settings) to 17 s (800 k-points) on 4 vCPUs (AMD EPYC), summing to 45 s.", "r²SCAN relaxation (7 atoms, 288 k-points, 6 steps): 18 s on 4 vCPUs (AMD EPYC).", "r²SCAN single point with band energies, 3 runs (7 atoms, 400 k-points): from 14 s (bands at 13 k-points) to 25 s (bands at 172 k-points) on 4 vCPUs (AMD EPYC), summing to 53 s.", "r²SCAN single point with band energies (7 atoms, 400 k-points, bands at 545 k-points): 17 s on 16 vCPUs (AMD EPYC).", "Together these used 13 vCPU-minutes."]}}